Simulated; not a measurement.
{"material": "amorphous La₅₀Pb₅₀ oxide", "nominal_atomic_percent": {"La": 22.22, "O": 55.56, "Pb": 22.22}, "how_its_cells_were_made": "The learned potential PET-MAD-S 1.6 cooled 6 melts of about 99 atoms (starting temperature 3800 to 4500 K) at 83 to 99 K/ps, with its pressure corrected to DFT's, to 45% of their starting temperature, and then to 300 K in a few ps. VASP, in r²SCAN+rVV10 without spin, then relaxed each glass's atoms and volume at 0 K. Springs kept the hot anions from pairing. So fast a quench leaves more disorder than a real glass has, and the composition may really crystallise or unmix.", "cell": "Number 6 of 6. One cell's values scatter about the glass's.", "atoms_in_the_cell": {"La": 22, "O": 55, "Pb": 22}, "structure": {"method": "A learned potential's quench, last relaxed in r²SCAN+rVV10 by our DFT code.", "cubic_cell_side_angstrom": 12.982, "positions_angstrom": {"La": [[4.6, 1.59, 2.23], [8.51, 0.54, 2.02], [7.43, 5.4, 7.12], [3.5, 11.05, 1.57], [8.22, 9.54, 6.54], [5.9, 11.94, 4.48], [9.27, 0.05, 11.16], [4.4, 9.62, 11.19], [5.53, 0.23, 11.88], [7.13, 3.49, 0.35], [7.25, 1.65, 6.28], [8.16, 9.55, 10.32], [4.97, 8.24, 7.53], [10.78, 8.71, 12.5], [11.98, 11.67, 1.49], [6.24, 12.17, 8.51], [9.61, 5.18, 11.16], [11.38, 2.17, 12.7], [2.35, 10.81, 4.89], [5.38, 6.16, 10.46], [2.53, 11.23, 8.52], [12.3, 11.15, 10.18]], "O": [[7.32, 5.16, 11.68], [3.1, 9.13, 0.19], [5.13, 2.36, 12.76], [10.31, 0.22, 0.52], [12.64, 10.48, 12.54], [0.99, 0.0, 9.14], [1.8, 10.16, 10.44], [3.39, 0.22, 0.59], [8.39, 3.64, 5.75], [4.13, 8.04, 9.59], [4.34, 6.09, 12.6], [7.1, 9.92, 4.3], [6.37, 8.2, 11.44], [2.03, 12.57, 6.39], [9.4, 7.53, 10.77], [12.05, 8.77, 10.38], [7.66, 1.09, 12.75], [10.3, 9.84, 5.31], [5.61, 6.09, 8.18], [5.31, 3.83, 1.99], [8.87, 4.63, 8.83], [9.62, 3.78, 0.19], [12.34, 3.63, 1.32], [4.29, 4.03, 10.38], [3.4, 9.91, 6.75], [7.35, 11.91, 10.57], [5.85, 8.49, 1.6], [6.22, 3.23, 7.83], [4.41, 11.57, 9.85], [9.84, 11.67, 3.05], [0.19, 0.68, 1.13], [12.81, 10.93, 7.62], [11.73, 0.5, 10.81], [8.78, 1.06, 4.4], [0.44, 9.47, 4.73], [5.67, 2.13, 4.5], [5.48, 1.22, 9.68], [6.24, 12.93, 2.37], [7.08, 7.58, 6.31], [11.0, 6.4, 12.81], [8.55, 1.39, 8.65], [10.06, 10.92, 10.96], [6.6, 9.83, 8.35], [5.34, 11.04, 12.91], [10.81, 3.14, 10.53], [4.32, 10.19, 3.64], [8.04, 3.13, 2.65], [1.28, 10.78, 2.38], [3.65, 12.87, 3.82], [9.58, 9.13, 8.37], [5.14, 0.15, 6.53], [11.47, 9.33, 1.93], [8.53, 9.26, 12.93], [7.81, 12.03, 6.25], [1.0, 2.23, 12.05]], "Pb": [[7.38, 7.28, 0.18], [7.19, 2.79, 9.82], [3.47, 1.28, 5.59], [9.95, 12.31, 5.3], [1.2, 2.61, 1.49], [9.71, 3.07, 4.15], [3.52, 3.89, 12.42], [12.12, 9.14, 6.45], [10.22, 2.93, 8.36], [0.5, 8.71, 2.65], [1.52, 0.04, 12.32], [4.16, 2.7, 8.67], [1.05, 8.68, 11.81], [9.58, 9.42, 3.22], [7.05, 10.43, 1.18], [5.66, 8.36, 3.91], [6.34, 4.16, 3.84], [10.73, 5.19, 1.57], [10.87, 7.52, 9.05], [0.17, 2.03, 9.91], [3.79, 7.29, 1.29], [0.03, 0.08, 7.11]]}}, "density": {"method": "The volume that VASP's r²SCAN+rVV10 gave after the learned potential's quench.", "known_error": "It was 4% from the measured density (root mean square) in 45 oxide glasses and dense films.", "caution": "Some of these results are doubtful; see the notes after them.", "g_per_cm3": 6.45, "notes_on_the_results": {"caution": ["In this cell, 13% of the volume lies over 2.2 Å from any atom, where another cell of this glass has 3%. Such holes can put the density, the conductivity and the dielectric constants far under a dense film's."]}}, "thermal_conductivity": {"method": "Calculated by the harmonic theory of Allen and Feldman, in r²SCAN+rVV10 without spin, by our plane-wave PAW DFT code. That relaxed the cell's atoms again at its volume, to 0.003 eV/Å, and found its force constants by perturbation theory, at 500 eV and Γ. They were interpolated to 4×4×4 wavevectors, with the long-ranged forces of the Born charges. A mode's diffusivity sums its couplings to the others by the heat flux, and we gave that sum's delta function a Gaussian's standard deviation of 0.68 meV, which is four spacings of the lower half of the modes. The modes have Bose–Einstein statistics, and the structure is frozen at every temperature. Anharmonicity, the long free paths of sound waves, any electrons' heat and a film's interfaces are left out.", "known_error": "It usually reads low, and it failed its check on films. For about 55 bulk oxide glasses at room temperature, it gave a median 0.8 of the measured value, and 0.65 to 1.1 for eight in ten. About a quarter of those were measured as diffusivities, which we multiplied by our own heat capacities. For 19 oxide and nitride films the median was 0.8 too, but that range was 0.5 to 1.6, and it predicted the changes between one laboratory's films no better than assuming none. In–Zn and In–Ga–Zn oxides read 0.45 to 0.75, and no oxide of Hf or Zr could be checked. Other temperatures are nearly unchecked, and the cold values can be much lower still, as Si₃N₄'s was at 100 K.", "at_300_k_w_per_m_k": 0.411, "along_x_y_and_z_at_300_k_w_per_m_k": [0.392, 0.397, 0.446], "by_temperature_w_per_m_k": {"100 K": 0.239, "150 K": 0.311, "200 K": 0.359, "250 K": 0.391, "300 K": 0.411, "400 K": 0.435, "500 K": 0.448, "600 K": 0.455}}, "dielectric_response": {"method": "Perturbation theory in r²SCAN+rVV10 by our DFT code, on a shifted 2×2×2 mesh, with the ions' part from the harmonic modes at Γ. One soft mode can dominate that part in a cell.", "known_error": "These weren't themselves checked against measurements. In 356 oxide cells both constants were a median 2% above those of a method in VASP, whose static constant erred by about 25% against measured oxides. That one was 1.6 to 1.8 times too high for five of nine films with much La or Zr, and only 0.4 to 0.6 of the four highest measured constants, those of Nb₂O₅, SrTa₂O₆, LaLuO₃ and a bismuth borate.", "electronic_dielectric_constant": 4.22, "static_dielectric_constant": 15.2, "mean_born_charges_e": {"La": 3.96, "O": -2.56, "Pb": 2.43}}, "run_times": ["r²SCAN+rVV10 relaxation, perturbation theory with a field and Allen–Feldman sums in our DFT code (99 atoms): 2,282 s on 16 vCPUs (AMD EPYC)."]}